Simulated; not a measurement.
{"formula": "Li5IrO4", "space_group": "C2/m", "property": "band gap", "method": {"name": "HSE06, without phonons or spin–orbit coupling", "program": "dft", "known_error": "In our one test on a magnet of a 4d or 5d metal HSE06's gap was about 2 eV wider than the measured one, and in 44 magnetic insulators of 3d metals it missed by 0.7 eV on average."}, "notes": ["Whether the gap is direct is judged in the zone of the magnetic cell, which is twice as large as the crystal's primitive cell and folds its bands.", "Spin–orbit coupling, which is left out, may change this gap.", "The remaining notes are on the crystal's structure and ground state.", "The magnetic orders were compared without spin–orbit coupling, which is strong on Ir, and can change which is lowest.", "r²SCAN can choose the wrong magnetic order, or give one to a crystal that really has none."], "caution": "Some of these results are doubtful; see the notes after them.", "values": {"band_gap_eV": 1.66, "gap_type": "indirect", "least_direct_gap_eV": 1.89, "band_gap_with_spin_orbit_eV": null}, "structure": {"cell": {"a": 4.708, "b": 9.23, "c": 4.72, "beta": 103.87}, "sites": [["Li", "2a", 0, 0, 0], ["Li", "4g", 0, 0.2855, 0], ["Li", "4h", 0, 0.2026, 0.5], ["Ir", "2d", 0, 0.5, 0.5], ["O", "8j", 0.2426, 0.3536, 0.7481]], "relaxed_in": "r²SCAN", "starting_structure": "a calculated one, made by putting other elements into a structure from the Materials Project or the Crystallography Open Database and relaxing it with the learned potential PET-OMat"}, "ground_state": {"method": "r²SCAN", "program": "dft", "energy_above_hull_meV_per_atom": 28, "band_gap_eV": 0.41, "band_gap_with_spin_orbit_eV": 0.45, "magnetic_order": "antiferromagnetic"}, "notes_on_the_results": {"notes": ["HSE06 can hold up moments and open a false gap in a compound of a 4d or 5d metal that is really a metal, as many ruthenates and molybdates are.", "HSE06 with spin–orbit coupling isn't set up here for magnets. The change that the coupling makes in r²SCAN would leave a gap of 1.70 eV, but what it does to this partly filled shell there needn't hold in HSE06."]}, "run_times": {"this_property": ["HSE06 single point with band energies (20 atoms, 45 k-points, bands at 6 k-points, spin-polarised): 36 s on 16 vCPUs (Intel Xeon)."]}}